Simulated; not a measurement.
{"formula": "Zr2FeSi2", "space_group": "Immm", "property": "magnetocrystalline anisotropy and orbital moments", "method": {"name": "r²SCAN with spin–orbit coupling, in the projected form, by second variation, summed by tetrahedra", "program": "dft", "known_error": "On 20 ferromagnetic metals in our tests, given their measured structures and orders, it had the measured easy direction for 16 and the anisotropy constant within a factor of two for 10, but another order can reverse its sign. r²SCAN has no unique form for spins that can tilt. On 60 random magnets with small cells, in the DFT code but with smearing, older PAW data and coarser k-meshes, the spin–orbit part in its multicollinear form, which we trust less, differed from the projected form's by a median of 21%, and had the other sign for 6. In the projected form, second variation came within 10% of self-consistent runs for 56 of the 58 of those that had both."}, "notes": ["The anisotropy is for 0 K, and includes the dipolar energy. We haven't tested the orbital moments against measurements.", "The remaining notes are on the crystal's structure and ground state.", "r²SCAN puts the magnetic metals Cr, Fe and Co too low in energy beside many of their compounds, so one that has been made can seem unstable, most of all where that element is among its competing phases.", "r²SCAN can give a metal moments that are too large, or that the real one lacks, and can choose the wrong order."], "caution": "The crystal's structure or ground state is in some doubt; see the notes after the results.", "values": {"anisotropy_constant_MJ_per_m3": 0.17, "anisotropy_energy_meV_per_magnetic_atom": 0.087, "easy_axis": "c", "hard_axis": "[1 −0.22 0]", "direction_is_clear_of_the_k_point_error": true, "orbital_moments_μB": {"spins along c": {"Fe": 0.069}, "spins along [0.42 1 0]": {"Fe": 0.074}}}, "structure": {"cell": {"a": 3.787, "b": 5.274, "c": 8.156}, "sites": [["Zr", "4i", 0, 0, 0.294], ["Fe", "2b", 0, 0.5, 0.5], ["Si", "4g", 0, 0.2676, 0]], "relaxed_in": "r²SCAN", "starting_structure": "a calculated one from the Alexandria database"}, "ground_state": {"method": "r²SCAN", "program": "dft", "energy_above_hull_meV_per_atom": 29, "magnetic_order": "antiferromagnetic"}, "notes_on_the_results": {"notes": ["In the calculated order, spins are opposed in all of the Fe–Fe pairs at 3.79 Å and in half at 5.21 Å. The real crystal's pattern can be another.", "Spin–orbit coupling is added to the collinear state by second variation. In r²SCAN the spin moments within atomic spheres are Fe ±2.31 μB.", "The easiest direction is c. Spins along [0.42 1 0] cost 0.087 meV per magnetic atom more, and along [1 −0.22 0], the hardest, 0.248. The barrier between the first two is K = 0.172 MJ/m³, to within about 0.008 from the k-points and how they are summed. The order has less symmetry than the crystal, and this is for the domain whose spins are reversed by the shortest step along [1 −1 1] and kept by that along [111].", "In meV per magnetic atom, the energy along [0.42 1 0] less that along c is made of +0.082 from spin–orbit coupling in second variation with smearing, +0.004 from removing the smearing and +0.002 from the dipolar fields between the atoms (without a sample's shape). Half the change in each element's spin–orbit energy is Zr +0.066, Fe +0.009, Si +0.007. That splits what two elements cause together equally between them, and would add up to the first part if second order were exact.", "Orbital moments are means over a site's atoms, projected on orthogonalised (Löwdin) atomic orbitals, in second variation, and positive where parallel to the atom's spin.", "The dipolar part is summed over the spin density of the run without spin–orbit coupling. It leaves out each atom's field on itself, taking an atom to be all the points that lie nearest to it. With touching spheres as the atoms, it would be +0.003 meV per magnetic atom, in place of +0.002.", "In its projected form, r²SCAN sees the spin density only along the direction that is being tested, so a tilt of the spins away from that direction has no exchange field.", "The finest k-mesh has 1,960 points. The directions' energies are summed on it by tetrahedra, which have no smearing but converge more slowly with the k-mesh. The density, the spin and orbital moments and the elements' shares have a Gaussian smearing of 0.1 eV. The PAW data and the cutoff, of 561 eV, are the defaults of the DFT code.", "The remaining notes are on the crystal's structure and ground state.", "Another structure of this formula, one built by analogy with a form of Zr₂CoSi₂, in space group C2/m, lies 16 meV per atom below the crystal."]}, "run_times": {"this_property": ["r²SCAN single point (10 atoms, 245 k-points, spin-polarised): 42 s on 4 vCPUs (Intel Xeon).", "NumPy and SciPy, dipolar sum over the spin density: 7 s on 4 vCPUs (Intel Xeon).", "r²SCAN single point with force-theorem magnetic anisotropy, continued from the converged state (10 atoms, 245 k-points, 1,960-point k-mesh for the non-self-consistent bands, spin-polarised): 5.7 min on 4 vCPUs (Intel Xeon).", "Together these used 26 vCPU-minutes."]}}